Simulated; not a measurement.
{"formula": "Sr2CoTeO6", "space_group": "P2_1/c", "property": "relaxed structure and formation energy", "method": {"name": "r²SCAN+U (U = 2.3 eV on Co)", "program": "dft", "known_error": "On oxides and halides with a U in our tests, it missed measured formation enthalpies by 0.03 eV per atom and volumes by 1% on average. Its competing phases and elements may have used any of our builds. Put on one zero, their energies agreed within 0.13 meV per atom in nine of ten, but about one magnetic run in fifty ended in another state."}, "notes": ["A learned potential took the relaxation's first steps, and DFT finished it. No distortion of lower symmetry was looked for, except any that an order of spins or orbitals brings, so the crystal may be unstable against one.", "The values with spin–orbit coupling rest on a further run, with no atom moved and the spins started along c. All the others leave it out.", "The hull is built from a list of measured and predicted phases of these elements, in the same method. Most of those were relaxed by a learned potential and then loosely by DFT, which in a few left the potential's cell as it was.", "The energies of the metals with a U, and of O₂, F₂ and Cl₂, each have a shift that is fitted to measured formation enthalpies.", "A label such as O1 counts that element's sites, in the structure's order.", "The formation energy is relative to fcc Sr (ferromagnetic in r²SCAN, unlike the real metal; the moments lower that metal by about 8 meV per Sr atom), Co's fitted energy, trigonal Te and O₂'s fitted energy.", "Our list of phases has no other structure of this formula, so none was compared.", "Its gap is called direct or indirect in the zone of the magnetic cell, which is twice as large as the crystal's primitive cell and folds its bands.", "In our tests on oxides, the gap in r²SCAN with a U missed measured ones by 0.5 eV on average, and was about as often too wide as too narrow.", "r²SCAN+U can choose the wrong magnetic order, or give one to a crystal that really has none."], "caution": "Some of these results are doubtful; see the notes after them.", "structure": {"cell": {"a": 5.654, "b": 5.622, "c": 9.744, "beta": 125.37}, "sites": [["Sr", "4e", 0.2533, 0.0151, 0.7503], ["Co", "2a", 0, 0, 0], ["Te", "2d", 0.5, 0, 0.5], ["O", "4e", 0.2047, 0.0064, 0.261], ["O", "4e", 0.269, 0.7174, 0.0293], ["O", "4e", 0.3143, 0.2374, 0.0295]], "relaxed_in": "r²SCAN+U (U = 2.3 eV on Co)", "before_relaxation": {"source": "a calculated one from the Materials Project", "space_group": "P2_1/c", "cell": {"a": 5.725, "b": 5.697, "c": 9.816, "beta": 125.37}, "sites": [["Sr", "4e", 0.2545, 0.0181, 0.7499], ["Co", "2a", 0, 0, 0], ["Te", "2d", 0.5, 0, 0.5], ["O", "4e", 0.198, 0.0071, 0.2598], ["O", "4e", 0.2749, 0.7208, 0.0329], ["O", "4e", 0.315, 0.239, 0.0329]]}}, "values": {"formation_energy_eV_per_atom": -2.244, "energy_above_hull_meV_per_atom": 0, "band_gap_eV": 2.49, "gap_is_direct": true, "least_direct_gap_eV": 2.49, "density_g_per_cm3": 6.02, "volume_Å3_per_atom": 12.63, "magnetic_order": "antiferromagnetic", "kind_of_order_is_decided_in_this_method": true, "net_moment_μB_per_formula_unit": 0.0, "formation_energy_with_spin_orbit_eV_per_atom": -2.237, "band_gap_with_spin_orbit_eV": 2.49, "dimensions_of_bonding": 3, "is_polar": false, "nearest_neighbours_Å": {"Te–O": 1.93, "Co–O": 2.1, "Sr–O": 2.53}, "neighbours": {"Sr": "12 O at 2.53 to 3.17 Å [distorted SrO₁₂ cuboctahedron]", "Co": "6 O at 2.10 Å [CoO₆ octahedron]", "Te": "6 O at 1.93 Å [TeO₆ octahedron]", "O1": "1 Te at 1.93 Å, 1 Co at 2.10 Å (Te–O–Co 162°) and 4 Sr at 2.53 to 3.13 Å", "O2": "1 Te at 1.93 Å, 1 Co at 2.10 Å (Te–O–Co 163°) and 4 Sr at 2.56 to 3.15 Å", "O3": "1 Te at 1.93 Å, 1 Co at 2.10 Å (Te–O–Co 163°) and 4 Sr (3 at 2.55 to 2.83 and 1 at 3.17 Å)"}, "shortest_distances_of_other_pairs_Å": {"Sr–Te": 3.37, "Sr–Co": 3.37, "Sr–Sr": 3.96}, "lowest_mixture_of_other_formulas": [{"formula": "Sr3TeO6", "space_group": "P-1", "share_of_atoms": 0.542, "formation_energy_eV_per_atom": -2.647, "structure_is_from": "the Materials Project"}, {"formula": "Co3O4", "space_group": "Fd-3m", "share_of_atoms": 0.233, "formation_energy_eV_per_atom": -1.309, "structure_is_from": "the Materials Project"}, {"formula": "Sr3Te4O11", "space_group": "P-1", "share_of_atoms": 0.15, "formation_energy_eV_per_atom": -2.053, "structure_is_from": "the Materials Project"}, {"formula": "SrTeO4", "space_group": "Pbcn", "share_of_atoms": 0.075, "formation_energy_eV_per_atom": -2.061, "structure_is_from": "the Materials Project"}], "energy_above_that_mixture_meV_per_atom": -42}, "measured": ["The measured magnetic order is antiferromagnetic, at 2.9 K, by neutron diffraction, on a powder (Augsburger et al., Journal of Materials Chemistry, 2005).", "The measured ordered moment of its Co atoms is 2.15 μB, at 2.9 K, by neutron diffraction, on a powder (Augsburger et al., Journal of Materials Chemistry, 2005).", "The measured Néel temperature is 15 K, on a powder (Augsburger et al., Journal of Materials Chemistry, 2005).", "A real order can be non-collinear, or repeat over a longer distance than any of the few arrangements that are calculated.", "An ordered moment that is measured by neutrons includes the orbital part, and in an antiferromagnet is lowered by zero-point fluctuations of the spins, while a calculated one is the spin within a sphere."], "notes_on_the_results": {"notes": ["Through its 12 O, Sr shares faces with 6 Sr, 4 Co and 4 Te, and corners with 12 Sr. Through its 6 O, Co shares faces with 8 Sr, and corners with 6 Te. Through its 6 O, Te shares faces with 8 Sr, and corners with 6 Co.", "The relaxed crystal is itself among the listed phases, one from the Materials Project, and the Materials Project or the COD lists a sample in its space group.", "Occupations of the d shells' natural orbitals, out of 1 for each spin, with U = 2.3 eV on Co: Co, majority 1.00 × 3, 0.99 × 2 and minority 0.99 × 2, 0.11, 0.10, 0.05.", "The electrons with a U may settle in several states, and this is the lowest that a search found in this cell."]}, "run_times": {"relaxation_and_ground_state": ["r²SCAN+U single point, 6 runs (20 atoms): from 14 s (36 k-points, light settings) to 43 s (36 k-points, spin-polarised) on 4 vCPUs (AMD EPYC), summing to 2.9 min.", "r²SCAN+U single point, 12 runs (spin-polarised): from 7 s (20 atoms, 36 k-points, light settings) to 84 s (40 atoms, 96 k-points) on 16 vCPUs (AMD EPYC), summing to 4.0 min.", "r²SCAN+U search for the lowest filling of the orbitals (20 atoms, 12 k-points, spin-polarised, light settings): 3.8 min on 4 vCPUs (AMD EPYC).", "r²SCAN+U search for the lowest filling of the orbitals (40 atoms, 8 k-points, spin-polarised, light settings): 18 s on 16 vCPUs (AMD EPYC).", "r²SCAN+U relaxation (20 atoms, 36 k-points, spin-polarised, 5 steps): 13 s on 16 vCPUs (AMD EPYC).", "r²SCAN+U single point with band energies, 3 runs (40 atoms, spin-polarised): from 34 s (18 k-points, bands at 11 k-points) to 2.2 min (96 k-points, bands at 92 k-points) on 16 vCPUs (AMD EPYC), summing to 4.7 min.", "r²SCAN+U+SOC single point with band energies (40 atoms, 18 k-points, bands at 11 k-points): 11 min on 16 vCPUs (AMD EPYC).", "Together these used 5.9 vCPU-hours."]}}